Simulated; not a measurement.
{"formula": "FeS2O6", "space_group": "P-1", "property": "dielectric response", "method": {"name": "r²SCAN+U (U = 2.5 eV on Fe) finite displacements for the vibrations and the Born charges, by forces and Berry phases, and HSE06 perturbation theory for the electronic permittivity, at 0 K, in its magnetic order", "program": "dft", "known_error": "In our tests of this method on magnetic insulators in which HSE06 gave a value, most of them with a U, the electronic permittivity was typically 5% from the measured one (12 crystals, whose mean errors reached 10%), and the static one typically 7% (15, many measured at room temperature, whose mean errors reached 21%)."}, "notes": ["Perturbation theory here doesn't take r²SCAN with spin, so the electronic permittivity is HSE06's, on the same structure.", "The indices and the reflectance, at normal incidence, hold well below the gap and above the vibrations, and the polarisability is by Clausius and Mossotti's relation. A single permittivity is a mean over directions, and the single index and the reflectance follow from the mean electronic permittivity. The principal indices are listed lowest first, and the birefringence is their spread.", "Tensors have x along a and y in the plane of a and b, and a Born tensor is that of the atom at its site's listed position, with a row for each direction of the field. An element's sites are numbered in the structure's order.", "The listed frequencies are harmonic, at Γ and transverse, with each degenerate set given once. Stability away from Γ wasn't calculated.", "The remaining notes are on the crystal's structure and ground state.", "In our tests on oxides, the gap in r²SCAN with a U missed measured ones by 0.5 eV on average, and was about as often too wide as too narrow.", "r²SCAN+U can choose the wrong magnetic order, or give one to a crystal that really has none."], "structure": {"cell": {"a": 6.4, "b": 6.517, "c": 6.79, "alpha": 94.1, "beta": 113.14, "gamma": 90.17}, "sites": [["Fe", "2i", 0.1126, 0.3531, 0.2089], ["S", "2i", 0.0712, 0.8602, 0.2977], ["S", "2i", 0.3385, 0.6282, 0.6704], ["O", "2i", 0.0383, 0.6727, 0.144], ["O", "2i", 0.1678, 0.0292, 0.2264], ["O", "2i", 0.2036, 0.7051, 0.7891], ["O", "2i", 0.2457, 0.4326, 0.5461], ["O", "2i", 0.3372, 0.7906, 0.5126], ["O", "2i", 0.4228, 0.3817, 0.1864]], "relaxed_in": "r²SCAN+U (U = 2.5 eV on Fe)", "starting_structure": "a calculated one from the Alexandria database"}, "values": {"static_permittivity": 5.89, "electronic_permittivity": 2.59, "ionic_permittivity": 3.3, "refractive_index": 1.61, "principal_refractive_indices": [1.549, 1.616, 1.656], "birefringence": 0.107, "reflectance_below_the_gap": 0.054, "electronic_polarisability_Å3_per_formula_unit": 10.7, "static_permittivity_tensor": [[4.99, -0.31, 0.68], [-0.31, 6.11, -1.25], [0.68, -1.25, 6.57]], "electronic_permittivity_tensor": [[2.43, -0.02, 0.09], [-0.02, 2.69, -0.06], [0.09, -0.06, 2.63]], "born_charges_e": [{"site": "Fe", "mean": 2.55, "tensor": [[2.85, 0.22, 0], [-0.15, 2.49, 0.26], [0.06, 0.01, 2.31]]}, {"site": "S1", "mean": 2.52, "tensor": [[1.38, 0.09, 0.26], [0.19, 3.34, -0.35], [0.24, 0.26, 2.84]]}, {"site": "S2", "mean": 3.76, "tensor": [[3.98, -0.57, 0.39], [0.42, 3.51, -0.13], [-0.44, -0.55, 3.78]]}, {"site": "O1", "mean": -1.54, "tensor": [[-0.63, -0.12, -0.09], [0.38, -1.99, -0.73], [0.31, -0.88, -2.02]]}, {"site": "O2", "mean": -1.23, "tensor": [[-0.71, -0.16, 0.12], [-0.95, -2.25, 0.54], [0.27, 0.24, -0.71]]}, {"site": "O3", "mean": -1.51, "tensor": [[-2.36, 0.33, 0.51], [0.1, -0.95, -0.08], [0.74, -0.12, -1.2]]}, {"site": "O4", "mean": -1.34, "tensor": [[-1.04, -0.1, -0.1], [-0.24, -1.6, -0.73], [-0.02, -0.38, -1.39]]}, {"site": "O5", "mean": -1.61, "tensor": [[-0.96, 0.2, -0.31], [0.18, -1.67, 1.06], [-0.44, 1.22, -2.2]]}, {"site": "O6", "mean": -1.6, "tensor": [[-2.5, 0.12, -0.78], [0.06, -0.87, 0.14], [-0.73, 0.21, -1.41]]}], "infrared_active_frequencies_cm-1": [111, 119, 137, 142, 161, 199, 220, 229, 293, 305, 335, 394, 460, 497, 558, 595, 618, 624, 827, 989, 1064, 1166, 1193, 1222], "permittivity_that_each_adds": [0.09, 0.61, 0.13, 0.26, 0.12, 0.17, 0.26, 0.22, 0.14, 0.29, 0.05, 0.11, 0.26, 0.01, 0.01, 0.04, 0.02, 0.05, 0.13, 0.07, 0.04, 0.07, 0.1, 0.04], "other_optical_frequencies_cm-1": [77, 92, 99, 116, 121, 141, 147, 166, 184, 226, 240, 295, 310, 338, 394, 470, 485, 562, 600, 626, 628, 831, 1013, 1080, 1168, 1182, 1199], "highest_polar_longitudinal_frequency_cm-1": 1282}, "ground_state": {"method": "r²SCAN+U", "program": "dft", "energy_above_hull_meV_per_atom": 71, "magnetic_order": "antiferromagnetic"}, "notes_on_the_results": {"notes": ["Of the 3.30 that the ions add to the mean permittivity, 0.61 comes from the vibration at 119 cm⁻¹ (kinetic energy 66% O, 20% Fe and 14% S) and 0.29 from that at 305 cm⁻¹ (58% O and 36% Fe). The polar vibrations' mean frequency, weighted by what each adds and taken over inverse squares, is 189 cm⁻¹. That leaves out those under 119 cm⁻¹, which together add only 0.09.", "The lowest optical vibration's kinetic energy is 43% Fe, 43% O and 14% S, and the highest one's 58% O and 42% S.", "The structure's symmetry forbids piezoelectricity.", "For comparison, the crystal was relaxed again and calculated wholly in PBEsol, with a U of 3.5 eV on Fe. Its volume there is 0.2% larger. Its gap on the k-mesh is then 3.07 eV. That gives a mean electronic permittivity of 2.83 and a static one of 6.38, with the lowest vibration at 74 cm⁻¹. That relaxation, and any run in PBEsol with phonons or Berry phases, count in this record's times, but not in its values."]}, "run_times": {"this_property": ["r²SCAN+U finite-difference Γ-point phonons with their ground state (36 atoms, 18 k-points, spin-polarised): 2.0 h on 16 vCPUs (AMD EPYC).", "r²SCAN+U single point with Berry-phase polarisation, 55 runs (36 atoms, 36 k-points, spin-polarised): 22 to 60 s each on 16 vCPUs, summing to 44 min.", "HSE06 single point (36 atoms, 6 k-points, spin-polarised): 7.6 min on 16 vCPUs (AMD EPYC).", "HSE06 DFPT permittivity and Born charges with their ground state (36 atoms, 6 k-points, further k-points of its own for the field's response, spin-polarised): 5.9 min on 32 vCPUs (AMD EPYC).", "PBEsol+U single point, 3 runs (36 atoms, spin-polarised): from 12 s (18 k-points) to 43 s (96 k-points) on 16 vCPUs (AMD EPYC), summing to 67 s.", "PBEsol+U search for the lowest filling of the orbitals (36 atoms, 6 k-points, spin-polarised, light settings): 40 s on 4 vCPUs (AMD EPYC).", "PBEsol+U relaxation (36 atoms, 18 k-points, spin-polarised, 10 steps): 38 s on 16 vCPUs (AMD EPYC).", "PBEsol+U single point with band energies, 3 runs (36 atoms, 96 k-points, spin-polarised): from 41 s (bands at 30 k-points) to 66 s (bands at 78 k-points) on 16 vCPUs (AMD EPYC), summing to 2.7 min.", "PBEsol+U DFPT Γ-point phonons, permittivity and Born charges with their ground state (36 atoms, 18 k-points, spin-polarised): 2.0 h on 16 vCPUs (AMD EPYC).", "Together these used 81 vCPU-hours."]}}